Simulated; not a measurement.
{"formula": "LaCuTeS", "space_group": "R-3m", "property": "Bader charges", "method": {"name": "r²SCAN+rVV10, with Bader's analysis of the density", "program": "our DFT code", "known_error": "In our tests on over 100 crystals, our DFT code's and VASP's mean charges of an element differed by 0.01 e in the median, and by about 0.3 e at most, in perchlorates, where our DFT code's match a calculation with all the electrons."}, "notes": ["A Bader charge is not an oxidation state: in a salt it's usually smaller, and in an alloy it also counts how the atoms share the space.", "Our own script averages the atoms' charges, and gives any maximum of the density on a bond between two like atoms of a non-metal or metalloid to those atoms.", "The values leave out spin–orbit coupling.", "The remaining notes are on the crystal's structure and ground state.", "r²SCAN+rVV10 puts Cu's and Ag's filled d levels too high, so such a compound's gap is typically 0.6 to 1.1 eV too narrow, and can close.", "With spin–orbit coupling a gap in r²SCAN+rVV10 is usually too narrow, so it needn't be nearer the real one than the gap without."], "values": {"mean_charges_e": {"La": 1.84, "Cu": 0.26, "Te": -0.85, "S": -1.24}, "mean_basin_volumes_Å3": {"La": 21.5, "Cu": 16.6, "Te": 35.6, "S": 28.6}}, "structure": {"cell": {"a": 4.542, "c": 34.372}, "sites": [["La", "6c", 0, 0, 0.1103], ["Cu", "6c", 0, 0, 0.302], ["Te", "6c", 0, 0, 0.3807], ["S", "6c", 0, 0, 0.1968]], "relaxed_in": "r²SCAN+rVV10", "starting_structure": "a calculated one from the Alexandria database"}, "ground_state": {"method": "r²SCAN+rVV10", "program": "our DFT code", "energy_above_hull_meV_per_atom": 112, "magnetic_order": "none"}, "notes_on_the_results": {"notes": ["The remaining notes are on the crystal's structure and ground state.", "The crystal lies 112 meV per atom above another structure of this formula, a measured one (COD 4322569) in space group P2_1/c."]}, "run_times": {"this_property": ["Our DFT code, r²SCAN+rVV10 single point with Bader charges (8 atoms, 242 k-points): 30 s on 4 vCPUs (AMD EPYC)."]}}